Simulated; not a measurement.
{"formula": "La2O3", "space_group": "Ia-3", "property": "point defect", "of": {"defect": "interstitial Li"}, "method": {"name": "HSE06 supercell at one k-point, with the atoms relaxed from where r²SCAN left them after a search in PBEsol, and corrected for its size, with r²SCAN's changes of energy in a larger supercell of 160 atoms", "program": "VASP 6.6.1, with our DFT code for the band gap and the permittivities, and pydefect 0.10.1 for the correction", "known_error": "This sort of defect wasn't checked systematically, but donors' levels deeper than 0.1 eV were 0.3 eV from measured ones on average, and anion vacancies' 0.5 eV; those tests had no larger supercell and no relaxation in the hybrid."}, "notes": ["Charges from +1 to −1 were calculated, in a supercell of 80 atoms whose images lie 11.4 Å apart. There, at one mean-value k-point, away from Γ, VASP relaxed eight defect structures with PBEsol, and then, with r²SCAN, the best at each charge that the defect held. A relaxation stops, often at its first step in the second functional, once it is predicted to gain under 4 meV more in the first or 8 meV in the second, and that gain is counted. One that runs out of steps may have up to 50 meV left. The size correction (after Kumagai and Oba) uses a static permittivity of 17.3.", "Only its likeliest places were calculated, so a lower one may have been missed. Only the nearest neighbours are listed, so longer bonds may be left out.", "The remaining notes are on the crystal's structure and ground state.", "The gap in r²SCAN is typically 20 to 30% too narrow, by our tests."], "caution": "Some of these results are doubtful; see the notes after them.", "values": {"host_band_gap_eV": 4.94, "stable_charges": [1, 0], "transition_levels": [{"charges": "+1/0", "above_valence_band_eV": null, "below_conduction_band_eV": null}]}, "structure": {"cell": {"a": 11.379}, "sites": [["La", "8a", 0, 0, 0], ["La", "24d", 0.2789, 0, 0.25], ["O", "48e", 0.102, 0.1393, 0.6285]], "relaxed_in": "r²SCAN", "starting_structure": "a calculated one from the Materials Project"}, "ground_state": {"method": "r²SCAN", "program": "our DFT code", "energy_above_hull_meV_per_atom": 0, "magnetic_order": "none"}, "notes_on_the_results": {"notes": ["VASP then relaxed the perfect cell and two of the defect's structures in HSE06, on the same lattice. The perfect cell's atoms moved by up to 0.01 Å, which gained 0.00 eV, and the defect's structures were given the same moves beforehand. The valence-band top is the perfect cell's highest level, moved by r²SCAN's step from its k-point to the true top. The gap of 4.94 eV is HSE06's by our DFT code on r²SCAN's structure, plus the 0.02 eV by which relaxing widened it at the cell's k-point.", "A carrier that is widely spread in r²SCAN isn't shown to be localised in the hybrid. In so small a cell its exchange with itself and the size correction then make its level too deep, so that isn't settled.", "With r²SCAN, VASP also relaxed the states that are stable or nearly so in a larger supercell, of 160 atoms whose images lie 16.1 Å apart, and corrected them likewise. That changed their energies by 0.00 eV at +1. HSE06 wasn't run in that cell, and its energies at those charges are given the same changes.", "As the Fermi level rises through the gap, the defect's charge goes from +1 to 0. (+1/0) isn't settled, and came out 4.44 eV above the valence-band top and 0.51 eV below the conduction-band bottom. No negative state was found to be stable in the gap.", "Counting from the valence-band top, the study from r²SCAN's energies, in HSE06's gap of 4.92 eV on r²SCAN's structure, has (+1/0) not settled.", "At a charge of +1, it has 3 O at 1.89 to 2.28 Å. At a charge of 0, with one unpaired electron and 83% of the atoms' spin on four La, it has 3 O at 1.88 to 2.17 Å.", "The defect's own relaxation in HSE06 gained 0.00 eV at +1 and 0.02 eV at 0. At a charge of 0 the hybrid started from a structure that may spread the electron too far in so polar a crystal, so its level may be deeper.", "The following capture's numbers are only for information, and aren't settled, since its level isn't. At a charge of 0 the defect can capture a hole from the valence-band top, which frees 4.44 eV. The atoms then move, by 3.0 amu^½ Å in mass-weighted distance, and give 0.91 eV to phonons, so the emission peaks at 3.53 eV. Of that relaxation, 0.25 eV is the correction for the cell's size, mostly for the ions' polarisation beyond it. The motion and its forces are only those within the cell. By the forces that set off that motion, the phonons' mean energy is 45 meV, and so the Huang–Rhys factor is 20. That makes the band 0.48 eV wide at half its height in the cold, and 0.57 eV at 300 K. The two states' parabolas cross 3.4 eV up, which is the classical barrier to capture without light. Any error in HSE06's gap passes into these energies.", "Much of the conduction-band bottom lies on La, whose 4f levels r²SCAN misplaces, so the defect's levels are less sure than usual.", "HSE06 often makes so wide a gap too narrow, by a few tenths of an eV or, in the widest, by over 2 eV, so levels may lie further from one edge or both than is given, and one just inside the true gap may be missed.", "Another form of this crystal is 3 meV per atom lower, so this one may be unstable to a distortion that this supercell can't hold."]}, "run_times": {"this_property": ["Our DFT code, r²SCAN single point (40 atoms, 3×3×3 k-mesh): 14 s on 4 vCPUs (AMD EPYC).", "Our DFT code, HSE06 single point with band energies (40 atoms, 2×2×2 k-mesh, bands at 2 k-points): 3.7 min on 16 vCPUs (AMD EPYC).", "Our DFT code, r²SCAN single point with band energies (40 atoms, 3×3×3 k-mesh, bands at 4 k-points): 11 s on 16 vCPUs (AMD EPYC).", "Our DFT code, r²SCAN DFPT Γ-point phonons, permittivity and Born charges with their ground state (40 atoms, 3×3×3 k-mesh, further k-points of its own for the field's response): 2.3 min on 16 vCPUs (AMD EPYC).", "pydefect, finite-size charge corrections, 16 runs: 2 to 5 s each on 4 vCPUs, summing to 42 s.", "Its runs, timed or not, include those on the perfect crystal, and the semilocal search for the defect's structures."]}}